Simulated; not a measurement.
{"formula": "Mg2RhPt", "space_group": "P4/mmm", "property": "relaxed structure and formation energy", "method": {"name": "r²SCAN", "program": "our DFT code", "known_error": "On alloys and other crystals with few anions or none in our tests, it missed measured formation enthalpies by 0.05 eV per atom and volumes by 1.5% on average. Its competing phases and elements may have used any of our builds. Put on one zero, their energies agreed within 0.13 meV per atom in nine of ten, but about one magnetic run in fifty ended in another state."}, "notes": ["A learned potential took the relaxation's first steps, and DFT finished it. No distortion of lower symmetry was looked for, except any that an order of spins or orbitals brings, so the crystal may be unstable against one.", "The values with spin–orbit coupling rest on a further run, with no atom moved. All the others leave it out. In our tests on six compounds, our DFT code and VASP differed by 0.01 eV per atom on average in the coupling's effect on the formation energy.", "The hull is built from a list of measured and predicted phases of these elements, in the same method. Most of those were relaxed by a learned potential and then loosely by DFT, which in a few left the potential's cell as it was.", "In our tests the cohesive energies of 22 transition metals missed by 0.4 eV per atom on average, and a compound carries its elements' errors in proportion.", "The states at the Fermi level are averaged over about 0.1 eV.", "The formation energy is relative to hcp Mg, fcc Rh and fcc Pt."], "structure": {"cell": {"a": 4.353, "c": 3.169}, "sites": [["Mg", "2e", 0, 0.5, 0.5], ["Rh", "1a", 0, 0, 0], ["Pt", "1c", 0.5, 0.5, 0]], "relaxed_in": "r²SCAN", "before_relaxation": {"source": "a calculated one from the Open Quantum Materials Database", "space_group": "P4/mmm", "cell": {"a": 4.37, "c": 3.206}, "sites": [["Mg", "2e", 0, 0.5, 0.5], ["Rh", "1a", 0, 0, 0], ["Pt", "1c", 0.5, 0.5, 0]]}}, "values": {"formation_energy_eV_per_atom": -0.72, "energy_above_hull_meV_per_atom": 15, "cohesive_energy_eV_per_atom": 4.36, "band_gap_eV": 0.0, "states_at_fermi_level_per_eV_per_atom": 0.3, "unenhanced_sommerfeld_coefficient_mJ_per_K2_per_mol_of_atoms": 0.71, "density_g_per_cm3": 9.58, "volume_Å3_per_atom": 15.01, "magnetic_order": "none", "formation_energy_with_spin_orbit_eV_per_atom": -0.699, "band_gap_with_spin_orbit_eV": 0.0, "states_at_fermi_level_with_spin_orbit_per_eV_per_atom": 0.31, "dimensions_of_bonding": 3, "is_polar": false, "nearest_neighbours_Å": {"Mg–Pt": 2.69, "Mg–Rh": 2.69}, "neighbours": {"Mg": "4 Rh at 2.69 Å, 4 Pt at 2.69 Å and 6 Mg (4 at 3.08 and 2 at 3.17 Å)", "Rh": "8 Mg at 2.69 Å, 4 Pt at 3.08 Å and 2 Rh at 3.17 Å", "Pt": "8 Mg at 2.69 Å, 4 Rh at 3.08 Å and 2 Pt at 3.17 Å"}, "lowest_mixture_of_other_formulas": [{"formula": "Mg3Rh2Pt", "space_group": "P-3m1", "share_of_atoms": 0.5, "formation_energy_eV_per_atom": -0.649, "structure_is_by_analogy": true}, {"formula": "Mg3RhPt2", "space_group": "P-3m1", "share_of_atoms": 0.5, "formation_energy_eV_per_atom": -0.799, "structure_is_by_analogy": true}], "energy_above_that_mixture_meV_per_atom": 3}, "notes_on_the_results": {"notes": ["The crystal lies 15 meV per atom above another structure of this formula, one from the Materials Project in space group Fm-3m. That structure has a formation energy of −0.736 eV per atom and 15.0 Å³ per atom, and is listed with 4 atoms in its primitive cell. On its own mesh of k-points, that structure's gap is zero in r²SCAN.", "No lower state came from starting with parallel spins."]}, "run_times": {"relaxation_and_ground_state": ["The learned potential PET-MAD, first guess at the structure, which DFT may not use (4 atoms): 9 s on 4 vCPUs (Intel Xeon).", "Our DFT code, r²SCAN single point, 4 runs (4 atoms): from 3 s (144 k-points, spin-polarised) to 9 s (504 k-points, spin-polarised, light settings) on 4 vCPUs, summing to 19 s.", "Our DFT code, r²SCAN relaxation (4 atoms, 576 k-points, 4 steps): 5 s on 4 vCPUs (AMD EPYC).", "Our DFT code, r²SCAN relaxation (4 atoms, 3,388 k-points, 6 steps): 8 s on 16 vCPUs (AMD EPYC).", "Our DFT code, r²SCAN single point with band energies (4 atoms, 768 k-points, bands at 328 k-points): 8 s on 4 vCPUs (Intel Xeon).", "Our DFT code, r²SCAN single point with density of states (4 atoms, 2,662 k-points): 15 s on 4 vCPUs (Intel Xeon).", "Our DFT code, r²SCAN+SOC single point with density of states (4 atoms, 2,662 k-points): 20 s on 16 vCPUs (AMD EPYC).", "Together these used 11 vCPU-minutes."]}}